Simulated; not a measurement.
{"formula": "Ce6Si4S17", "space_group": "P-1", "property": "magnetic ordering temperature, exchange couplings and magnons", "method": {"name": "r²SCAN linear response, with a classical Monte Carlo", "program": "The DFT code and UppASD 6.0.2", "known_error": "Our tests had too few crystals with such spins to give its error."}, "notes": ["These values belong to the calculated collinear order, which may well not be the real one, and another order would have others.", "The spins are turned slightly, with all the electrons free to relax, and the energy is mapped on E = −Σ J e·e over pairs of unit vectors, so a positive J favours parallel spins.", "The response is on a k-mesh of 24 points, with 552 empty bands and a smearing of 0.05 eV.", "The Curie–Weiss temperature is much rougher than an ordering temperature, and can have the wrong sign where couplings compete.", "With the same couplings, quantum spins S would have mean-field and Curie–Weiss temperatures (S + 1)/S times as large as these classical ones.", "An element's sites are numbered as they come in the structure.", "The remaining notes are on the crystal's structure and ground state.", "r²SCAN leaves the 4f electron of trivalent Ce at the Fermi level, which can make an insulator a metal. A partly filled 4f shell has several states in r²SCAN, and a calculation can end in one that is up to 0.1 eV per atom above the lowest.", "Beside the open 4f shell of trivalent Ce, Eu or Yb, the gap in r²SCAN usually opens at the 4f levels, and was 4 to 8 times too narrow in our tests on five oxides.", "r²SCAN can choose the wrong magnetic order, or give one to a crystal that really has none."], "caution": "Some of these results are doubtful; see the notes after them.", "structure": {"cell": {"a": 9.004, "b": 10.058, "c": 14.372, "alpha": 82.14, "beta": 86.82, "gamma": 89.3}, "sites": [["Ce", "2i", 0.0209, 0.2692, 0.4591], ["Ce", "2i", 0.0826, 0.5804, 0.1668], ["Ce", "2i", 0.1057, 0.8827, 0.8176], ["Ce", "2i", 0.3311, 0.9124, 0.342], ["Ce", "2i", 0.3686, 0.5671, 0.6759], ["Ce", "2i", 0.4472, 0.2376, 0.0009], ["Si", "2i", 0.231, 0.9384, 0.0985], ["Si", "2i", 0.2488, -0.0021, 0.5842], ["Si", "2i", 0.2513, 0.5589, 0.9241], ["Si", "2i", 0.2741, 0.5586, 0.3938], ["S", "2i", 0.0101, 0.8737, 0.1141], ["S", "2i", 0.0152, 0.9934, 0.6232], ["S", "2i", 0.0424, 0.6474, 0.9524], ["S", "2i", 0.0696, 0.6445, 0.7219], ["S", "2i", 0.1063, 0.7003, 0.3456], ["S", "2i", 0.1861, 0.4819, 0.5314], ["S", "2i", 0.2482, 0.1133, 0.1667], ["S", "2i", 0.2568, 0.3858, 0.8521], ["S", "2i", 0.2945, 0.8072, 0.5408], ["S", "2i", 0.2983, 0.4112, 0.3039], ["S", "2i", 0.3084, 0.1316, 0.4632], ["S", "2i", 0.3212, 0.9814, 0.9572], ["S", "2i", 0.3395, 0.4999, 0.0569], ["S", "2i", 0.3557, 0.0256, 0.7061], ["S", "2i", 0.3666, 0.7839, 0.1657], ["S", "2i", 0.3833, 0.7097, 0.8402], ["S", "2i", 0.4809, 0.6539, 0.3943]], "relaxed_in": "r²SCAN", "starting_structure": "a measured one from the Crystallography Open Database"}, "values": {"curie_temperature_K": null}, "ground_state": {"method": "r²SCAN", "program": "dft", "energy_above_hull_meV_per_atom": 4, "magnetic_order": "ferrimagnetic", "kind_of_order_is_decided_in_this_method": false}, "notes_on_the_results": {"notes": ["Because of the f moments of Ce, none of the figures below is given as a value.", "In this calculation it is an insulator. Its spins are Ce1 1.00, Ce2 1.00, Ce3 1.00, Ce4 1.00, Ce5 1.00 and Ce6 1.00 μB, with what they induce around them. Spin–orbit coupling is left out, and the functional describes the f moments of Ce badly, so what follows may be far from the truth.", "The chief couplings in meV, each with the first atom's number of such neighbours and how their spins lie: Ce1–Ce5 0.00 (1 at 4.30 Å, opposed), +0.05 (1 at 5.69 Å, opposed); Ce1–Ce4 +0.13 (1 at 4.39 Å, opposed), +0.06 (1 at 4.94 Å, opposed); Ce1–Ce3 +0.06 (1 at 4.65 Å, opposed); Ce2–Ce6 +0.15 (1 at 5.43 Å, opposed); Ce4–Ce5 +0.07 (1 at 5.55 Å, parallel); Ce2–Ce5 +0.07 (1 at 5.65 Å, opposed); Ce3–Ce6 +0.09 (1 at 5.73 Å, parallel); Ce3–Ce4 −0.08 (1 at 5.74 Å, parallel). They are chosen by strength, number and nearness, and the strongest left out is Ce6–Ce6 +0.10 (1 at 4.86 Å, parallel).", "All of one atom's couplings add up to: Ce1 −0.35, Ce2 −0.15, Ce3 −0.10, Ce4 −0.23, Ce5 −0.16, Ce6 −0.01 meV. In such a sum each counts as positive where it favours this order. The model fades them out between 7 and 14 Å, and each sum is of the faded ones, though the chief couplings are given whole. Couplings that aren't listed change these sums markedly. In the model, parallel spins lie 0.17 meV per spin below this order, with the structure held.", "Cooled in UppASD, the model ends in a spiral or canted state, 0.24 meV per spin below this order. In that state the Ce1–Ce4 pairs at 4.39 Å that are opposed in this order have a mean cosine of +0.92, and the Ce2–Ce6 pairs at 5.43 Å that are opposed in this order have a mean cosine of +0.88.", "In a classical Monte Carlo (UppASD) the cooled state orders at 0.57 K, against 1.3 K in mean field. That state isn't the collinear order that was calculated. Couplings from small turns may not hold so far from the calculated order, so they suggest only that turning some spins would lower it. The Curie–Weiss temperature is +0.68 K for these classical spins. In a ferrimagnet the Curie–Weiss temperature describes only the susceptibility far above the transition, and says little about the transition itself.", "In our tests this response put near neighbours' couplings up to about 4 meV too far in favour of the order that it started from. With couplings as weak as these, that can decide whether the order is stable, and raise its temperature and its magnons' energies and speeds.", "The remaining notes are on the crystal's structure and ground state.", "The magnetic order is undecided, since the lowest states are too close to rank with confidence."]}, "run_times": {"this_property": ["r²SCAN single point (54 atoms, 18 k-points, spin-polarised, light settings): 88 s on 16 vCPUs (AMD EPYC).", "r²SCAN single point with exchange couplings (54 atoms, 24 k-points, spin-polarised): 60 min on 32 vCPUs (AMD EPYC).", "UppASD, classical Heisenberg Monte Carlo temperature scan with the model's ground state (12 spins and 655 couplings per cell, supercells of some thousands of spins): 37 s on 16 vCPUs (Intel Xeon).", "Together these used 33 vCPU-hours."]}}